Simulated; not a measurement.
{"formula": "FrZnVP6O18", "space_group": "P1", "property": "effective masses", "method": {"name": "r²SCAN+U without spin–orbit coupling or phonons, as the bare bands' conductivity masses, averaged over each edge's carriers at 300 K", "program": "The DFT code and BoltzTraP2 26.3.1"}, "notes": ["A carrier's mass is the harmonic mean over directions.", "The distance to the next band is the least at one k-point, among the states within 0.1 eV of the edge.", "A density-of-states mass is that of one band with both spins which would hold as many carriers.", "The moments are held in their order, which a real crystal may have lost at 300 K. Another order, even of nearly the same energy, can halve or double a heavy mass.", "Values are capped at 50 mₑ. A heavier mass is only rough, and the interpolation's noise can make it far too light.", "These masses can depend strongly on the U, and with the same U two codes differed by a quarter in one of our tests. Real carriers in such a crystal may hop as small polarons, which are left out.", "Coordinates of k are in the reciprocal axes of the conventional cell.", "The remaining notes are on the crystal's structure and ground state.", "Nearly all the compounds of Fr from which the hull is built are copies of like elements' compounds, so a missing competing phase is likelier than usual.", "In our tests on oxides, the gap in r²SCAN with a U missed measured ones by 0.5 eV on average, and was about as often too wide as too narrow.", "r²SCAN+U can choose the wrong magnetic order, or give one to a crystal that really has none."], "caution": "Some of these results are doubtful; see the notes after them.", "values": {"electron_mass_mₑ": 25, "electron_masses_by_direction_mₑ": {"along a": 8.4, "at 6° from the normal to the ab plane": "over 50", "at 13° from the normal to the ac plane": "over 50"}, "electron_density_of_states_mass_mₑ": 10, "effective_density_of_conduction_states_at_300_K_per_cm3": 8.5e+20, "conduction_bottom_at": "zone-boundary point k = (−0.5, 0.5, 0.5)", "distance_to_the_next_conduction_band_of_its_spin_eV": 1.87, "distance_to_the_conduction_bottom_of_the_other_spin_eV": 1.24, "hole_mass_mₑ": 22, "hole_masses_by_direction_mₑ": {"at 5° from a": 9.1, "at 11° from [111]": "over 50", "at 6° from [01−1]": "over 50"}, "hole_density_of_states_mass_mₑ": 9.4, "effective_density_of_valence_states_at_300_K_per_cm3": 7.2e+20, "valence_top_at": "zone-boundary point k = (0, 0.5, 0)", "distance_to_the_next_valence_band_of_its_spin_eV": 0.02, "distance_to_the_valence_top_of_the_other_spin_eV": 1.15}, "structure": {"cell": {"a": 6.342, "b": 8.481, "c": 8.446, "alpha": 104.78, "beta": 102.9, "gamma": 104.53}, "sites": [["Fr", "1a", -0.0274, 0.0133, 0.0097], ["Zn", "1a", 0.4593, 0.8334, 0.2644], ["V", "1a", 0.444, 0.2735, 0.8158], ["P", "1a", 0.3527, 0.6472, 0.854], ["P", "1a", 0.346, 0.8677, 0.6287], ["P", "1a", 0.5502, 0.2395, 0.4453], ["P", "1a", 0.5421, 0.4611, 0.2213], ["P", "1a", 0.9462, 0.3418, 0.7518], ["P", "1a", 0.9514, 0.7648, 0.3185], ["O", "1a", 0.0853, 0.5417, 0.8075], ["O", "1a", 0.0836, 0.8018, 0.5171], ["O", "1a", 0.1137, 0.7792, 0.217], ["O", "1a", 0.1069, 0.2405, 0.7665], ["O", "1a", 0.3594, 0.7055, 0.6897], ["O", "1a", 0.3773, 0.0192, 0.7814], ["O", "1a", 0.418, 0.8023, 0.006], ["O", "1a", 0.3958, 0.5715, 0.2143], ["O", "1a", 0.4077, 0.23, 0.5644], ["O", "1a", 0.4887, 0.5258, 0.8533], ["O", "1a", 0.4975, 0.0887, 0.2916], ["O", "1a", 0.5066, 0.8895, 0.5271], ["O", "1a", 0.4813, 0.3046, 0.0656], ["O", "1a", 0.5387, 0.4022, 0.3866], ["O", "1a", 0.7803, 0.3189, 0.8515], ["O", "1a", 0.7995, 0.8718, 0.3101], ["O", "1a", 0.8066, 0.5642, 0.266], ["O", "1a", 0.8165, 0.299, 0.5544]], "relaxed_in": "r²SCAN+U (U = 1 eV on V)", "starting_structure": "a guess, made by putting other elements into another crystal's structure, with its cell estimated from like compounds, by learned potentials and a fit to DFT's volumes"}, "ground_state": {"method": "r²SCAN+U", "program": "dft", "energy_above_hull_meV_per_atom": 0, "magnetic_order": "ferromagnetic", "kind_of_order_is_decided_in_this_method": false}, "notes_on_the_results": {"notes": ["Electrons, whose edge lies at the zone-boundary point k = (−0.5, 0.5, 0.5): 8.42 mₑ along a, 1100 at 6° from the normal to the ab plane and 4500 at 13° from the normal to the ac plane, with a harmonic mean of 25.0. Their density-of-states mass, that of one band with both spins which would hold as many carriers as all their valleys do, is 10.5 mₑ. At the edge's own wavevector, the next band of its spin lies 2.17 eV higher. Among the states within 0.1 eV of the edge, that vertical distance falls to about 1.87 eV. The other spin's edge lies about 1.24 eV higher.", "Holes, whose edge lies at the zone-boundary point k = (0, 0.5, 0): 9.08 mₑ at 5° from a, 52 at 11° from [111] and 170 at 6° from [01−1], with a harmonic mean of 22.2. Their density-of-states mass, that of one band with both spins which would hold as many carriers as all their valleys do, is 9.36 mₑ. At the edge's own wavevector, the next band of its spin lies 0.09 eV lower. Among the states within 0.1 eV of the edge, that vertical distance falls to about 0.02 eV. The other spin's edge lies about 1.15 eV lower.", "The gap of these bands, 1.77 eV, is well under HSE06's, 3.47, but HSE06 can overstate the gaps of such compounds, so either may be the nearer.", "The remaining notes are on the crystal's structure and ground state.", "The magnetic order is undecided, since the lowest states are too close to rank with confidence."], "on_the_method": {"known_error": "We have no test on magnets or on bands as narrow as its electrons' and holes', whose masses depend strongly on the functional and the U, and whose real carriers often hop as small polarons."}}, "run_times": {"this_property": ["r²SCAN+U single point with band energies, 5 runs (27 atoms, 96 k-points, spin-polarised): from 2.9 min (bands at 1 k-point) to 14 min (bands at 320 k-points) on 16 vCPUs (Intel Xeon), summing to 36 min.", "BoltzTraP2, band interpolation and Boltzmann transport (27 atoms, 3 bands, 128 irreducible k-points): 4 s on 4 vCPUs (AMD EPYC).", "Together these used 9.6 vCPU-hours."]}}